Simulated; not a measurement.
{"formula": "Cu2MgTiS4", "space_group": "I-42m", "property": "point defect", "of": {"defect": "interstitial H"}, "method": {"name": "HSE06 supercell at one k-point, with the atoms held where r²SCAN left them after a search in PBEsol, and corrected for its size", "program": "VASP 6.6.1, with our DFT code for the band gap and the permittivities, and pydefect 0.10.1 for the correction", "known_error": "Hydrogen's levels were 0.09 eV from measured ones on average in eight semiconductors."}, "notes": ["Charges from +1 to −1 were calculated, in a supercell of 48 atoms whose images lie 10.1 Å apart. There, at one mean-value k-point, away from Γ, VASP relaxed eleven defect structures with PBEsol, and then, with r²SCAN, the best at each charge that the defect held. A relaxation stops, often at its first step in the second functional, once it is predicted to gain under 4 meV more in the first or 8 meV in the second, and that gain is counted. One that runs out of steps may have up to 50 meV left. The size correction (after Kumagai and Oba) uses a static permittivity of 11.0 to 13.0 by axis.", "Only its likeliest places were calculated, so a lower one may have been missed. Only the nearest neighbours are listed, so longer bonds may be left out.", "The remaining notes are on the crystal's structure and ground state.", "r²SCAN puts Cu's and Ag's filled d levels too high, so such a compound's gap is typically 0.6 to 1.1 eV too narrow, and can close."], "structure": {"cell": {"a": 5.466, "c": 10.481}, "sites": [["Cu", "4d", 0, 0.5, 0.25], ["Mg", "2a", 0, 0, 0], ["Ti", "2b", 0, 0, 0.5], ["S", "8i", 0.2373, 0.2373, 0.3694]], "relaxed_in": "r²SCAN", "starting_structure": "a calculated one from the Alexandria database"}, "values": {"host_band_gap_eV": 1.95, "stable_charges": [1, 0, -1], "transition_levels": [{"charges": "+1/0", "above_valence_band_eV": 1.13, "below_conduction_band_eV": 0.81}, {"charges": "0/-1", "above_valence_band_eV": 1.43, "below_conduction_band_eV": 0.52}]}, "ground_state": {"method": "r²SCAN", "program": "our DFT code", "energy_above_hull_meV_per_atom": 45, "magnetic_order": "none"}, "notes_on_the_results": {"notes": ["VASP then ran HSE06 on four of the defect's structures and on the perfect cell, with the atoms held. Those are the states that were stable in r²SCAN or might become so, and the hybrid hasn't tested any other charge. The valence-band top is the perfect cell's highest level, moved by r²SCAN's step from its k-point to the true top, and the gap of 1.9 eV is HSE06's by our DFT code.", "As the Fermi level rises through the gap, the defect's charge goes from +1 to 0, then −1. (+1/0) lies 1.13 eV above the valence-band top and 0.81 eV below the conduction-band bottom. (0/−1) lies 1.43 eV above the valence-band top and 0.52 eV below the conduction-band bottom.", "Counting from the valence-band top, the study from r²SCAN's energies, in the same gap, has (+1/−1) at 1.30 eV.", "At a charge of +1, it has 1 S at 1.38 Å, and one Cu atom has moved 0.8 Å away from it. At a charge of 0, with one unpaired electron and 85% of the atoms' spin on one Ti, it has 1 S at 1.40 Å, and one Cu atom has moved 0.8 Å away from it. At a charge of −1, it has 1 Cu at 1.79 Å, 1 Ti at 1.79 Å and 1 Mg at 2.03 Å."]}, "run_times": {"this_property": ["Our DFT code, r²SCAN single point (8 atoms, 75 k-points): 9 s on 4 vCPUs (Intel Xeon).", "Our DFT code, HSE06 single point with band energies (8 atoms, 5×5×5 k-mesh, bands at 4 k-points): 45 s on 16 vCPUs (AMD EPYC).", "Our DFT code, r²SCAN single point with band energies (8 atoms, 147 k-points, bands at 4 k-points): 10 s on 4 vCPUs (Intel Xeon).", "Our DFT code, r²SCAN DFPT Γ-point phonons, permittivity and Born charges with their ground state (8 atoms, 147 k-points, further k-points of its own for the field's response): 55 s on 16 vCPUs (Intel Xeon).", "pydefect, finite-size charge corrections, 16 runs: 2 to 3 s each on 4 vCPUs (AMD EPYC), summing to 34 s.", "Its runs, timed or not, include those on the perfect crystal, and the semilocal search for the defect's structures."]}}